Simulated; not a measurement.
{"material": "RuAl(110) on TaB(111) (CrB structure)", "family": "metal films on borides", "design": {"metal": "RuAl(110)", "substrate": "TaB(111)"}, "interface": "RuAl(110) on TaB(111) (CrB structure)", "metal_structure": "caesium chloride", "model": "A clean film on a clean face, at 0 K. It is strained to a common cell with at least six of its atoms to a layer, and never to a smaller one or a multiple of that, even where the two lattices match, so it usually meets the face at many different sites. The work of adhesion is the work to part them, or twice the metal's surface energy if that is less. The contact angle follows from it by the Young–Dupré equation.", "method": "r²SCAN+rVV10 with PAW at 450 eV, in the DFT code. The learned potential PET-MAD searched for the face's reconstruction and the film's placing, and DFT relaxed the lowest that it found, with the ceramic's lower half held and the film's outer layers rigid. There is no dipole correction. Each material's crystal and surface energy, and an insulator's band edges, were calculated once beforehand, and aren't among this design's timed runs.", "check_against_measurements": {"summary": "The work of adhesion was compared with published wetting, mostly read at second hand (Samsonov 1973, Passerone 2006 and 2007, and others). Nearly all is of liquid drops, whose works were divided by 0.78, the median ratio of the liquids' measured tensions to the calculated surface energies. On 18 pairs, changes were 1.21 J/m² off, against 1.36 for predicting none. All 18 were calculated to wet fully, though 13 were measured at over 90°, perhaps on oxidised faces. Each value is then twice the metal's surface energy, whatever the substrate. With one disputed pair, Cu on TiB₂, the method is no better than predicting no change. The height is unchecked. Those pairs are all on TiB₂, ZrB₂ and HfB₂, so the other borides are unchecked, as are films of Sb, Bi and compounds.", "properties": {"work of adhesion": {"bar": "missed, with an error in a change of 1.21 J/m² where at most 0.45 was allowed, and 55% of signs right where 80% were needed", "least_change_taken_as_resolved": "1.3 J/m²"}}}, "warnings": ["The film is perfectly ordered, and none of its elements is let gather at a face. Its contact angle is only formal."], "work_of_adhesion_J_per_m2": 4.5, "work_to_part_J_per_m2": 4.5, "work_to_part_before_sides_relax_J_per_m2": 5.14, "work_to_part_by_PET_MAD_J_per_m2": 4.12, "contact_angle_degrees": 48, "metal_surface_energy_J_per_m2": 2.7, "ceramic_surface_energy_mean_of_both_faces_J_per_m2": 3.65, "first_layer_above_highest_ceramic_atom_angstrom": 1.79, "first_layer_to_nearest_ceramic_atom": {"Al–B": {"least_angstrom": 2.26, "mean_angstrom": 2.58}, "Al–Ta": {"least_angstrom": 2.74, "mean_angstrom": 2.77}, "Ru–B": {"least_angstrom": 2.2, "mean_angstrom": 2.46}, "Ru–Ta": {"least_angstrom": 2.43, "mean_angstrom": 2.59}}, "in_the_top_angstrom_of_a_cell_of_the_bare_face": "2 B and 2 Ta", "area_angstrom2": 101.7, "film_principal_strains": [0.0433, -0.0276], "angle_as_laid_between_film_shortest_in_plane_bond_and_face_shortest_repeat_degrees": 18.6, "k_mesh": [4, 2, 1], "crystals": ["TaB is indexed in Cmcm, with a = 3.272 Å, b = 8.666 Å, c = 3.150 Å, as DFT relaxed it. It started from the Crystallography Open Database's entry 2310099, which PET-MAD relaxed first.", "RuAl is indexed in Pm-3m, with a = 2.977 Å, as DFT relaxed it. It started from the Crystallography Open Database's entry 1527371, which PET-MAD relaxed first."], "structure_relaxed_by_PET_MAD": {"cell_angstrom": [[-5.788, -4.393, 0.0], [5.796, -13.178, 0.0], [0.0, 0.0, 26.625]], "elements": ["B", "B", "B", "B", "B", "Ta", "Ta", "Ta", "Ta", "Ta", "Ta", "Ta", "Ta", "Ta", "Ta", "B", "B", "B", "B", "B", "B", "B", "B", "B", "B", "Ta", "Ta", "Ta", "Ta", "Ta", "Ta", "Ta", "Ta", "Ta", "Ta", "B", "B", "B", "B", "B", "B", "B", "B", "B", "B", "Ta", "Ta", "Ta", "Ta", "Ta", "Ta", "Ta", "Ta", "Ta", "Ta", "B", "B", "B", "B", "B", "B", "B", "B", "B", "B", "Ta", "Ta", "Ta", "Ta", "Ta", "Ta", "Ta", "Ta", "Ta", "Ta", "B", "B", "B", "B", "B", "Al", "Al", "Al", "Al", "Al", "Al", "Al", "Al", "Ru", "Ru", "Ru", "Ru", "Ru", "Ru", "Ru", "Ru", "Al", "Al", "Al", "Al", "Al", "Al", "Al", "Al", "Ru", "Ru", "Ru", "Ru", "Ru", "Ru", "Ru", "Ru", "Al", "Al", "Al", "Al", "Al", "Al", "Al", "Al", "Ru", "Ru", "Ru", "Ru", "Ru", "Ru", "Ru", "Ru", "Al", "Al", "Al", "Al", "Al", "Al", "Al", "Al", "Ru", "Ru", "Ru", "Ru", "Ru", "Ru", "Ru", "Ru"], "positions_angstrom": [[-2.249, -9.247, 5.5], [-1.093, -4.854, 5.5], [0.063, -0.462, 5.5], [1.227, -13.64, 5.5], [2.383, -9.247, 5.5], [1.18, -11.3, 5.654], [2.335, -6.908, 5.654], [-2.296, -6.908, 5.654], [-1.14, -2.515, 5.654], [0.024, -15.693, 5.654], [-1.118, -13.025, 6.122], [0.038, -8.632, 6.122], [1.194, -4.24, 6.122], [-3.438, -4.24, 6.122], [3.514, -13.025, 6.122], [-1.211, -10.647, 6.036], [-0.056, -6.254, 6.036], [-4.687, -6.254, 6.036], [2.265, -15.04, 6.036], [3.42, -10.647, 6.036], [-2.226, -11.541, 7.627], [-1.07, -7.149, 7.627], [0.086, -2.756, 7.627], [1.25, -15.934, 7.627], [2.406, -11.541, 7.627], [-2.33, -9.162, 7.821], [-1.175, -4.769, 7.821], [-0.019, -0.377, 7.821], [1.146, -13.555, 7.821], [2.301, -9.162, 7.821], [0.024, -10.916, 8.265], [1.18, -6.524, 8.265], [-3.451, -6.524, 8.265], [-2.296, -2.131, 8.265], [4.656, -10.916, 8.265], [-1.246, -12.93, 8.452], [-0.09, -8.538, 8.452], [1.066, -4.145, 8.452], [-3.566, -4.145, 8.452], [3.386, -12.93, 8.452], [-1.065, -9.419, 9.841], [0.09, -5.024, 9.851], [-4.551, -5.03, 9.858], [2.41, -13.813, 9.845], [3.565, -9.416, 9.859], [-2.327, -11.438, 10.015], [-1.169, -7.043, 10.018], [-0.021, -2.656, 10.01], [1.146, -15.834, 10.016], [2.312, -11.438, 10.013], [0.022, -13.186, 10.465], [1.181, -8.774, 10.49], [-3.449, -8.789, 10.479], [-2.306, -4.401, 10.464], [4.653, -13.173, 10.502], [-0.088, -10.809, 10.629], [1.062, -6.398, 10.658], [-3.58, -6.419, 10.633], [-2.408, -2.022, 10.646], [4.53, -10.794, 10.647], [-1.05, -11.707, 12.071], [0.096, -7.29, 12.077], [1.254, -2.912, 12.036], [-3.396, -2.925, 12.066], [3.548, -11.68, 12.083], [-1.12, -9.344, 12.214], [-0.03, -4.939, 12.255], [-4.653, -4.935, 12.255], [2.331, -13.75, 12.237], [3.442, -9.31, 12.266], [1.186, -11.116, 12.523], [2.362, -6.633, 12.632], [-2.299, -6.717, 12.58], [-1.144, -2.317, 12.591], [0.038, -15.454, 12.615], [-0.023, -13.121, 12.79], [1.108, -8.634, 12.895], [-3.555, -8.666, 12.852], [-2.379, -4.32, 12.784], [4.521, -13.018, 12.914], [-1.802, -18.503, 14.892], [-1.709, -14.124, 14.935], [1.152, -22.852, 14.864], [1.13, -18.477, 15.014], [-4.69, -18.354, 14.827], [1.097, -27.288, 14.891], [3.932, -22.803, 14.888], [-1.737, -22.769, 14.84], [-3.286, -20.625, 14.358], [-3.107, -16.231, 14.538], [-0.26, -25.01, 14.345], [-0.242, -20.65, 14.836], [-0.324, -16.408, 14.855], [-0.485, -11.8, 14.497], [2.531, -25.196, 14.872], [2.526, -20.628, 14.814], [-1.79, -20.659, 16.86], [-1.798, -16.288, 16.935], [1.078, -25.076, 16.911], [1.134, -20.675, 16.988], [1.16, -16.282, 16.907], [-4.68, -16.274, 16.808], [4.039, -25.08, 16.926], [-1.753, -25.063, 16.862], [-3.237, -18.466, 16.882], [-3.231, -14.134, 16.94], [-0.326, -22.886, 16.9], [-0.34, -18.502, 16.981], [-0.308, -14.089, 16.91], [-0.339, -27.26, 16.89], [2.562, -22.897, 16.933], [2.603, -18.455, 16.928], [-1.774, -18.481, 19.019], [-1.776, -14.089, 19.019], [1.123, -22.874, 19.019], [1.121, -18.481, 19.019], [-4.669, -18.481, 19.019], [1.125, -27.266, 19.019], [4.018, -22.874, 19.019], [-1.772, -22.874, 19.019], [-3.22, -20.678, 19.02], [-3.223, -16.285, 19.02], [-0.324, -25.07, 19.02], [-0.326, -20.678, 19.02], [-0.328, -16.285, 19.02], [-0.33, -11.892, 19.02], [2.571, -25.07, 19.02], [2.569, -20.678, 19.02], [-1.773, -20.678, 21.124], [-1.775, -16.285, 21.124], [1.124, -25.07, 21.124], [1.122, -20.678, 21.124], [1.12, -16.285, 21.124], [-4.67, -16.285, 21.124], [4.019, -25.07, 21.124], [-1.771, -25.07, 21.124], [-3.222, -18.481, 21.125], [-3.224, -14.089, 21.125], [-0.325, -22.874, 21.125], [-0.327, -18.481, 21.125], [-0.329, -14.089, 21.125], [-0.323, -27.266, 21.125], [2.57, -22.874, 21.125], [2.568, -18.481, 21.125]]}, "structure_relaxed_by_DFT": {"cell_angstrom": [[-5.788, -4.393, 0.0], [5.796, -13.178, 0.0], [0.0, 0.0, 26.625]], "elements": ["B", "B", "B", "B", "B", "Ta", "Ta", "Ta", "Ta", "Ta", "Ta", "Ta", "Ta", "Ta", "Ta", "B", "B", "B", "B", "B", "B", "B", "B", "B", "B", "Ta", "Ta", "Ta", "Ta", "Ta", "Ta", "Ta", "Ta", "Ta", "Ta", "B", "B", "B", "B", "B", "B", "B", "B", "B", "B", "Ta", "Ta", "Ta", "Ta", "Ta", "Ta", "Ta", "Ta", "Ta", "Ta", "B", "B", "B", "B", "B", "B", "B", "B", "B", "B", "Ta", "Ta", "Ta", "Ta", "Ta", "Ta", "Ta", "Ta", "Ta", "Ta", "B", "B", "B", "B", "B", "Al", "Al", "Al", "Al", "Al", "Al", "Al", "Al", "Ru", "Ru", "Ru", "Ru", "Ru", "Ru", "Ru", "Ru", "Al", "Al", "Al", "Al", "Al", "Al", "Al", "Al", "Ru", "Ru", "Ru", "Ru", "Ru", "Ru", "Ru", "Ru", "Al", "Al", "Al", "Al", "Al", "Al", "Al", "Al", "Ru", "Ru", "Ru", "Ru", "Ru", "Ru", "Ru", "Ru", "Al", "Al", "Al", "Al", "Al", "Al", "Al", "Al", "Ru", "Ru", "Ru", "Ru", "Ru", "Ru", "Ru", "Ru"], "positions_angstrom": [[-2.249, -9.247, 5.5], [-1.093, -4.854, 5.5], [0.063, -0.462, 5.5], [1.227, -13.64, 5.5], [2.383, -9.247, 5.5], [1.18, -11.3, 5.654], [2.335, -6.908, 5.654], [-2.296, -6.908, 5.654], [-1.14, -2.515, 5.654], [0.024, -15.693, 5.654], [-1.118, -13.025, 6.122], [0.038, -8.632, 6.122], [1.194, -4.24, 6.122], [-3.438, -4.24, 6.122], [3.514, -13.025, 6.122], [-1.211, -10.647, 6.036], [-0.056, -6.254, 6.036], [-4.687, -6.254, 6.036], [2.265, -15.04, 6.036], [3.42, -10.647, 6.036], [-2.226, -11.541, 7.627], [-1.07, -7.149, 7.627], [0.086, -2.756, 7.627], [1.25, -15.934, 7.627], [2.406, -11.541, 7.627], [-2.33, -9.162, 7.821], [-1.175, -4.769, 7.821], [-0.019, -0.377, 7.821], [1.146, -13.555, 7.821], [2.301, -9.162, 7.821], [0.024, -10.916, 8.265], [1.18, -6.524, 8.265], [-3.451, -6.524, 8.265], [-2.296, -2.131, 8.265], [4.656, -10.916, 8.265], [-1.246, -12.93, 8.452], [-0.09, -8.538, 8.452], [1.066, -4.145, 8.452], [-3.566, -4.145, 8.452], [3.386, -12.93, 8.452], [-1.075, -9.417, 9.836], [0.083, -5.024, 9.849], [-4.557, -5.033, 9.864], [2.395, -13.814, 9.843], [3.555, -9.417, 9.847], [-2.343, -11.437, 10.01], [-1.181, -7.039, 10.012], [-0.037, -2.658, 10.008], [1.126, -15.832, 10.026], [2.291, -11.44, 10.007], [0.007, -13.179, 10.458], [1.178, -8.771, 10.474], [-3.456, -8.779, 10.465], [-2.311, -4.394, 10.462], [4.644, -13.173, 10.496], [-0.107, -10.799, 10.614], [1.046, -6.391, 10.648], [-3.594, -6.409, 10.629], [-2.43, -2.015, 10.638], [4.504, -10.788, 10.634], [-1.072, -11.703, 12.062], [0.096, -7.299, 12.06], [1.241, -2.918, 12.033], [-3.418, -2.936, 12.065], [3.533, -11.675, 12.065], [-1.142, -9.337, 12.202], [-0.044, -4.938, 12.253], [-4.669, -4.955, 12.284], [2.306, -13.74, 12.234], [3.425, -9.316, 12.253], [1.173, -11.101, 12.517], [2.353, -6.644, 12.61], [-2.29, -6.723, 12.563], [-1.162, -2.309, 12.574], [0.006, -15.455, 12.605], [-0.061, -13.12, 12.782], [1.089, -8.626, 12.872], [-3.563, -8.684, 12.832], [-2.385, -4.321, 12.784], [4.468, -12.999, 12.938], [-1.818, -18.486, 14.853], [-1.682, -14.106, 14.885], [1.15, -22.849, 14.818], [1.134, -18.438, 15.002], [-4.693, -18.329, 14.793], [1.087, -27.263, 14.863], [3.923, -22.76, 14.846], [-1.728, -22.743, 14.806], [-3.284, -20.599, 14.338], [-3.093, -16.187, 14.454], [-0.268, -24.983, 14.333], [-0.219, -20.614, 14.753], [-0.31, -16.375, 14.843], [-0.493, -11.75, 14.453], [2.54, -25.165, 14.843], [2.501, -20.582, 14.762], [-1.788, -20.648, 16.806], [-1.81, -16.276, 16.888], [1.065, -25.067, 16.874], [1.129, -20.658, 16.944], [1.173, -16.279, 16.883], [-4.679, -16.263, 16.774], [4.047, -25.077, 16.893], [-1.748, -25.054, 16.811], [-3.237, -18.452, 16.834], [-3.229, -14.117, 16.867], [-0.325, -22.855, 16.848], [-0.35, -18.493, 16.92], [-0.308, -14.093, 16.862], [-0.34, -27.263, 16.842], [2.56, -22.896, 16.871], [2.609, -18.458, 16.883], [-1.774, -18.482, 18.956], [-1.776, -14.09, 18.956], [1.123, -22.875, 18.956], [1.12, -18.482, 18.956], [-4.669, -18.482, 18.956], [1.125, -27.268, 18.956], [4.017, -22.875, 18.956], [-1.772, -22.875, 18.956], [-3.221, -20.679, 18.956], [-3.223, -16.286, 18.956], [-0.324, -25.071, 18.956], [-0.326, -20.679, 18.956], [-0.328, -16.286, 18.956], [-0.33, -11.894, 18.956], [2.571, -25.071, 18.956], [2.569, -20.679, 18.956], [-1.773, -20.679, 21.061], [-1.775, -16.286, 21.061], [1.124, -25.071, 21.061], [1.122, -20.679, 21.061], [1.119, -16.286, 21.061], [-4.67, -16.286, 21.061], [4.019, -25.071, 21.061], [-1.771, -25.071, 21.061], [-3.222, -18.482, 21.062], [-3.224, -14.09, 21.062], [-0.325, -22.875, 21.062], [-0.327, -18.482, 21.062], [-0.329, -14.09, 21.062], [-0.323, -27.268, 21.062], [2.57, -22.875, 21.062], [2.568, -18.482, 21.062]]}, "run_times": ["search of a film's placings with PET-MAD (144 atoms): 116 s on 16 vCPUs (AMD EPYC).", "r²SCAN+rVV10 relaxation of a slab, 5 runs (64 to 144 atoms): 49 to 704 s each on 16 vCPUs (AMD EPYC, Intel Xeon)."]}